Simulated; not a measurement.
{"formula": "Mn2Co2Ir2AlSi", "space_group": "P-4m2", "property": "optical response and colour of a metal", "method": {"name": "r²SCAN", "program": "dft", "known_error": "In our tests on 21 metals, its reflectance near 633 nm missed the measured one by 4 percentage points in the median, but by 19 to 28 in copper, TiN and AuAl₂, and in an earlier test by 38 in VN."}, "notes": ["The spectrum is that of independent particles, without local fields or spin–orbit coupling. The free electrons' damping isn't calculated, but taken as 0.1 eV. The transitions between bands are smeared by 0.1 eV, and their lifetimes, which would smooth peaks and dips, are left out.", "A reflectance is a flat surface's at normal incidence, and the colour is that of its mirror reflection in daylight. They and ε are means over polarisations. The film is free-standing and has that mean ε, and the sunlight is AM1.5G. The sphere is far smaller than the wavelength, and a value for a range is a mean over photon energy.", "These are the figures of the magnetic order that is given, and can change much with that order. The plasma energy and colour can be far off if the moments are false.", "The lowest plasmon is taken as the first energy at which ε₁ rises through zero with an ε₂ under 2, or under 5 if that zero is sharp. The strongest peak of energy loss can lie far higher. Over 8 eV ε₁ often grazes zero, so the plasmon can be many eV wide, and another zero could have counted. Its energy hasn't been tested against measurement.", "The remaining notes are on the crystal's structure and ground state.", "r²SCAN puts the magnetic metals Cr, Fe and Co too low in energy beside many of their compounds, so one that has been made can seem unstable, most of all where that element is among its competing phases.", "r²SCAN can give a metal moments that are too large, or that the real one lacks, and can choose the wrong order."], "values": {"unscreened_plasma_energy_of_free_electrons_eV": 3.28, "polarisation_of_plasmon_and_onset": "none, as they are those of the mean ε", "lowest_plasmon_eV": 20.07, "interband_onset_eV": null, "reflectance_percent": {"450 nm": 49, "550 nm": 45, "633 nm": 44, "650 nm": 44}, "permittivity_at_633_nm": {"ε1": 13, "ε2": 15}, "interband_ε2": {"0.5 eV": 30, "0.75 eV": 26, "1 eV": 16, "1.25 eV": 13, "1.5 eV": 12, "2 eV": 15, "3 eV": 20, "5 eV": 11}, "colour_CIELAB": {"L*": 73, "a*": 1, "b*": -4, "C*": 4}, "sunlight_absorbed_by_an_opaque_piece_percent": 53, "daylight_through_a_10_nm_film_percent": 26, "width_of_hyperbolic_range_eV": 0.0, "absorption_of_a_small_sphere_in_water_um2_per_um3": {"400 to 700 nm": 8.5, "700 to 1350 nm": 6.0}, "mean_interband_ε2_from_800_to_2500_nm": 18}, "structure": {"cell": {"a": 4.133, "c": 5.864}, "sites": [["Mn", "1a", 0, 0, 0], ["Mn", "1c", 0.5, 0.5, 0.5], ["Co", "2g", 0, 0.5, 0.2555], ["Ir", "2g", 0, 0.5, 0.7413], ["Al", "1b", 0.5, 0.5, 0], ["Si", "1d", 0, 0, 0.5]], "relaxed_in": "r²SCAN", "starting_structure": "a calculated one from the Open Quantum Materials Database"}, "ground_state": {"method": "r²SCAN", "program": "dft", "energy_above_hull_meV_per_atom": 37, "magnetic_order": "ferromagnetic"}, "notes_on_the_results": {"notes": ["The mean ε₁ first rises through zero at 1.01 eV, but with an ε₂ of 17 that is too damped to count as a plasmon. The lowest zero that is sharp, or has little loss, is the plasmon at 20.07 eV.", "Up to 8 eV, the mean ε₂ of the transitions between bands has a local peak of 22 at 3.4 eV. It is already over 1 at 0.3 eV, the lowest energy that is looked at, so no onset is given. A clear window, in which it stays under 1 just above the plasmon, is looked for only where the plasmon lies under 5 eV.", "Between 0.5 and 5 eV, a small sphere of it in water absorbs with its most prominent peak at 1.11 eV, where its cross-section for each volume is 6.7 μm² per μm³ and ε is 2.6 + 14i for the polarisation that absorbs most. By 5 eV that cross-section has risen further, to 43. The sphere's plasmon needs ε₁ near −3.5 and a small ε₂.", "From 7.32 eV to 7.44 eV, ε₁ is negative for one polarisation and positive for another, and that is the widest of several such stretches. But to count as hyperbolic it has to be larger in size than ε₂ in both, and no such range is 0.05 eV wide. Within that stretch it comes nearest at 7.38 eV, where ε is −0.39 + 7.6i across c and 0.34 + 7.5i along c."]}, "run_times": {"this_property": ["r²SCAN single point with independent-particle optics (8 atoms, 864 k-points, 123 bands, k·p interpolation between the k-points, spin-polarised): 3.2 min on 4 vCPUs (AMD EPYC)."]}}